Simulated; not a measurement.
{"formula": "Ba2Cd(OH)6", "space_group": "P2_1/c", "property": "orbital make-up of the electronic states", "method": {"name": "r²SCAN, with Löwdin's projections of the states", "program": "our DFT code", "known_error": "In our tests on 61 crystals, our DFT code and VASP agreed within 0.05 eV on a centre and 1 point on a share nine times in ten, but another choice of orbitals often changes a share by 10 to 60% of itself, and typically moves a centre by 0.1 eV, or by 0.3 for an early metal's d and 0.7 for a metal's p."}, "notes": ["Our DFT code projects the states on free atoms' orbitals, made orthogonal by Löwdin's method, and our own script averages over energy, so counts and shares are approximate.", "A shell's centre is the mean energy of the middle 80% of its filled states, over all its element's atoms, and its marks are the means around their 10% and 90% points. Its count includes its share of the bonds, so a formally empty shell has one too.", "What a shell has below the lowest energy that is counted, as in the 2s bands of N, O and F, is left out, so its count can be short.", "In our tests against measurement (in arXiv:1505.05245 and arXiv:2007.11150), r²SCAN put the d states of Zn and Cd 1.6 to 3.2 eV too high.", "Energies are from the valence-band top, and states are counted down to −12 eV, or −17 for Ba 5p and Cd 4d. A shell may have gaps between its marks, so its centre is a mean and needn't be a level. Weight in a distant band can pull a mark far out, and the centre too.", "The shares of the highest filled and the lowest empty state are means over any states that are degenerate with them. Those within 0.3 eV can differ, since a flatter band nearby can outweigh that state.", "The empty d shell of Ba is projected on for the shares, and not for the counts.", "The d shell of Ba is wide enough to take in part of the neighbours' states, so its weight in the filled states can be too high.", "These states are calculated without spin–orbit coupling, which would split Ba 5p.", "The remaining notes are on the crystal's structure and ground state.", "The gap in r²SCAN is typically 20 to 30% too narrow, by our tests."], "caution": "Some of these results are doubtful; see the notes after them.", "values": {"filled_shells": {"Ba 5p": {"electrons_per_atom": 5.9, "centre_eV": -10.42, "lower_mark_eV": -10.6, "upper_mark_eV": -9.3}, "Cd 4d": {"electrons_per_atom": 9.9, "centre_eV": -6.03, "lower_mark_eV": -6.6, "upper_mark_eV": -4.2}, "O 2p": {"electrons_per_atom": 5.2, "centre_eV": -2.23, "lower_mark_eV": -5.4, "upper_mark_eV": -0.6}, "H 1s": {"electrons_per_atom": 0.3, "centre_eV": -4.96, "lower_mark_eV": -6.6, "upper_mark_eV": -3.8}}, "shares_within_0.3_eV_of_the_valence_band_top_percent": {"O 2p": 85, "Cd 4d": 11, "Ba 5d": 2, "the rest": 3}, "shares_within_0.3_eV_of_the_conduction_band_bottom_percent": {"H 1s": 11, "O 2p": 8, "the rest": 80}, "shares_of_the_highest_filled_state_percent": {"O 2p": 86, "Cd 4d": 11, "Ba 5d": 2, "the rest": 2}, "shares_of_the_lowest_empty_state_percent": {"H 1s": 11, "O 2p": 6, "the rest": 83}}, "structure": {"cell": {"a": 6.046, "b": 6.554, "c": 10.498, "beta": 124.63}, "sites": [["Ba", "4e", 0.274, 0.0668, 0.7457], ["Cd", "2a", 0, 0, 0], ["O", "4e", 0.164, 0.0295, 0.2573], ["O", "4e", 0.2252, 0.7088, 0.0415], ["O", "4e", 0.3809, 0.2154, 0.0513], ["H", "4e", 0.2947, 0.1787, 0.4731], ["H", "4e", 0.3076, 0.5681, 0.8178], ["H", "4e", 0.3162, 0.7105, 0.9898]], "relaxed_in": "r²SCAN", "starting_structure": "a guess, made by putting other elements into another crystal's structure, and relaxing or resizing it with learned potentials"}, "ground_state": {"method": "r²SCAN", "program": "our DFT code", "energy_above_hull_meV_per_atom": 0, "magnetic_order": "none"}, "notes_on_the_results": {"notes": ["The highest energy at which Ba 5p holds most of the states is −10.20 eV, and the next band begins 3.35 eV above that.", "The rest of the states lies in shells that aren't named, such as most elements' outer s, or in no orbital, as between the atoms. At the conduction-band bottom it is so large that the named shells are a poor description. Most metals' empty p shells aren't projected on, so their neighbours' counts and shares take in part of that weight."]}, "run_times": {"this_property": ["Our DFT code, r²SCAN single point with density of states, 2 runs (30 atoms, 48 k-points, 567-point k-mesh for the density of states): 31 to 33 s each on 16 vCPUs (AMD EPYC).", "Of these, the runs added for the analysis of the shells (methods run: r²SCAN) used 8.3 vCPU-minutes.", "Of these, the runs added for the analysis of the band edges (methods run: r²SCAN) used 8.8 vCPU-minutes.", "A calculation may also rest on runs that weren't added for it."]}}